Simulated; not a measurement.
{"formula": "Ti3MnRu2", "space_group": "P4/mmm", "property": "magnetic ground state among collinear orders", "method": {"name": "r²SCAN", "program": "dft", "known_error": "On metals of V to Ni other than oxides and halides in our tests, it told rightly whether a magnet has a net moment or is an antiferromagnet in 82 of 96, made strong magnets' net moments 14% too large on average, and gave moments to 13 of 22 that have no magnetic order. Its competing phases and elements may have used any of our builds. Put on one zero, their energies agreed within 0.13 meV per atom in nine of ten, but about one magnetic run in fifty ended in another state."}, "notes": ["The moments are spins alone, and a site's is that within a sphere whose radius is about 0.4 of its atom's shortest bond.", "A label such as Ti2 counts that element's sites, in the structure's order.", "Plain r²SCAN's moments in the antiferromagnetic metals that we tested were about right where the measured ones are large, but 1 to 2 μB too high where those are about 2 μB or less. Plain r²SCAN also gives moments, small or large, to many metals that have no magnetic order."], "caution": "Some of these results are doubtful; see the notes after them.", "values": {"magnetic_order": "antiferromagnetic", "kind_of_order_is_decided_in_this_method": true, "net_moment_μB_per_formula_unit": 0.0, "site_moments_μB": {"Ti2": [0.58, -0.58], "Mn": [2.71, -2.71], "Ru": [0.08, -0.08]}, "list_of_orders": [{"order": "the ground state's order (spins opposed in none of the Mn–Mn pairs at 3.04 Å and all at 9.15 Å)", "energy_meV_per_magnetic_atom": -5.1}, {"order": "spins opposed in none of the Mn–Mn pairs at 3.04 Å and half at 9.15 Å (1.7 μB on Mn)", "energy_meV_per_magnetic_atom": -3.7}, {"order": "parallel spins (1.7 μB on Mn)", "energy_meV_per_magnetic_atom": 0}, {"order": "spins opposed in 1/4 of the Mn–Mn pairs at 3.04 Å and all at 9.15 Å (1.1 μB on Mn)", "energy_meV_per_magnetic_atom": 73}]}, "structure": {"cell": {"a": 3.06, "c": 9.234}, "sites": [["Ti", "1a", 0, 0, 0], ["Ti", "2g", 0, 0, 0.331], ["Mn", "1d", 0.5, 0.5, 0.5], ["Ru", "2h", 0.5, 0.5, 0.1661]], "relaxed_in": "r²SCAN", "starting_structure": "a calculated one from the Open Quantum Materials Database"}, "ground_state": {"method": "r²SCAN", "program": "dft", "energy_above_hull_meV_per_atom": 2}, "notes_on_the_results": {"notes": ["By their coarse meshes of k-points, the list's energies can be several meV off.", "Spins are parallel out to 9.18 Å, and opposed in all of the Mn–Mn pairs at 9.23 Å and in none at 9.68 Å. The spins form alternating (001) layers, 9.2 Å apart.", "This is the lowest state found from 16 collinear starts. The list's distances and energies, per Mn, are from rougher runs with fewer k-points, on the structure relaxed from parallel spins. With the two compared states relaxed and with the full k-points, this state lies 14.1 meV per Mn below parallel spins. The list leaves out further states, from +89 up."]}}